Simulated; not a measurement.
{"formula": "Ca4SiN4", "space_group": "P2_1/c", "property": "point defect", "of": {"defect": "La on Ca's site", "site": ["Ca", "4e", 0.0459, 0.0805, 0.3787]}, "method": {"name": "r²SCAN supercell at one k-point, searched from several starting structures in PBEsol, corrected for its size, and set against HSE06's band edges", "program": "VASP 6.6.1, with our DFT code for the band edges and the permittivity, and pydefect 0.10.1 for the correction"}, "notes": ["The remaining notes are on the crystal's structure and ground state.", "The gap in r²SCAN is typically 20 to 30% too narrow, by our tests."], "caution": "Some of these results are doubtful; see the notes after them.", "values": {"host_band_gap_eV": 2.46, "stable_charges": [1, 0], "transition_levels": [{"charges": "+1/0", "above_valence_band_eV": 2.43, "below_conduction_band_eV": 0.03, "kind": "shallow donor"}], "formation_energy_with_fermi_level_at_valence_band_top_eV": {"+1": -1.59, "0": 0.83}, "formation_energy_with_fermi_level_in_mid_gap_eV": -0.36, "growth_for_these_energies": {"favours_the_defect": "most", "chemical_potentials_from_elements_at_0_K_eV": {"La": -0.88, "Ca": -0.25}, "in_equilibrium_with": ["solid Ca₅Si₂N₆ from the Materials Project", "solid Ca₂N from the Materials Project", "solid LaN from our own calculations"]}}, "structure": {"cell": {"a": 9.138, "b": 5.958, "c": 10.952, "beta": 116.29}, "sites": [["Ca", "4e", 0.0459, 0.0805, 0.3787], ["Ca", "4e", 0.149, 0.0776, 0.154], ["Ca", "4e", 0.3548, 0.6514, 0.2317], ["Ca", "4e", 0.4194, 0.244, 0.4563], ["Si", "4e", 0.233, 0.6464, 0.4516], ["N", "4e", 0.0941, 0.7458, 0.5114], ["N", "4e", 0.1626, 0.0684, 0.8256], ["N", "4e", 0.3001, 0.621, 0.8885], ["N", "4e", 0.3984, 0.5306, 0.6047]], "relaxed_in": "r²SCAN", "starting_structure": "a measured one from the Crystallography Open Database"}, "ground_state": {"method": "r²SCAN", "program": "our DFT code", "energy_above_hull_meV_per_atom": 0, "magnetic_order": "none"}, "notes_on_the_results": {"notes": ["Charges from +1 to −1 were calculated, in a supercell of 72 atoms whose images lie 10.9 Å apart. There, at one mean-value k-point, away from Γ, VASP relaxed twelve defect structures with PBEsol, and then, with r²SCAN, the best at each charge that the defect held. A relaxation stops, often at its first step in the second functional, once it is predicted to gain under 4 meV more in the first or 8 meV in the second, and that gain is counted. One that runs out of steps may have up to 50 meV left. The size correction (after Kumagai and Oba) uses a static permittivity of 13.2 to 17.7 by axis. Of three sites it is on the one that is lowest at a charge of +1, by 0.09 and 0.41 eV in PBEsol. Its other charges were started only there, and on another site its levels may differ. Of the four sites that Ca has, only three were calculated.", "Aligned by the mean electrostatic potential, HSE06's valence-band top lies 0.52 eV below r²SCAN's, and its conduction-band bottom 0.11 eV above r²SCAN's, whose gap is 1.84 eV with the supercell's settings. Unless it is said below, a deep level stays put while those edges move, so its depth changes by that edge's shift.", "The level (+1/0) is shallow: no deeper state of its electron was found by a search that began in PBEsol, and a hydrogen-like model with a calculated band mass of 0.53 free-electron masses binds it by roughly 0.033 eV.", "At a charge of +1, it has 5 N at 2.37 to 2.63 Å, where Ca had 5 N at 2.35 to 2.57 Å.", "Where La has a partly filled d or f shell, its levels are less sure, since r²SCAN misplaces such a shell. At a charge of −1 the extra electrons spread widely from each of the search's usual starting structures that settled in PBEsol, whose conduction band lies too low. So four distorted starting structures were relaxed again at a k-point where that band lies 0.34 eV higher. None gave a settled structure with those electrons localised in the gap. A DX centre isn't ruled out.", "N₂ is taken as no richer than at 1000 K and 1 bar, and all else is at 0 K. With the Fermi level less than 1.59 eV above the valence-band top its energy is below zero, so it would form until it had pushed the Fermi level back.", "Only the nearest neighbours are listed, so longer bonds may be left out. HSE06 often makes so wide a gap too narrow, by a few tenths of an eV or, in the widest, by over 2 eV, so levels may lie further from one edge or both than is given, and one just inside the true gap may be missed. The edges' error also passes into the formation energies of charged states, and of those with a shallow or localised carrier.", "The remaining notes are on the crystal's structure and ground state.", "Learned potentials relaxed some other structures of this formula and put them higher, and DFT didn't calculate them, so one may still be lower."], "on_the_method": {"known_error": "Twenty donors' levels were 0.15 eV from measured ones on average, but the seven deeper than 0.1 eV were 0.4 off and the worst 1.4; formation energies were 0.5 eV off for Schottky and Frenkel pairs, nearly all in halides, and a like calculation of neutral oxygen vacancies was 0.8 eV off."}}, "run_times": {"this_property": ["Our DFT code, r²SCAN single point (36 atoms, 24 k-points): 13 s on 4 vCPUs (Intel Xeon 6975P-C).", "Our DFT code, HSE06 single point (36 atoms, 24 k-points): 2.1 min on 32 vCPUs (AMD EPYC).", "Our DFT code, r²SCAN single point with band energies (36 atoms, 50 k-points, bands at 4 k-points): 9 s on 16 vCPUs (AMD EPYC).", "Our DFT code, r²SCAN DFPT Γ-point phonons, permittivity and Born charges with their ground state (36 atoms, 36 k-points, further k-points of its own for the field's response): 1.9 min on 16 vCPUs (AMD EPYC).", "pydefect, finite-size charge corrections, 11 runs: 2 s each on 4 vCPUs (Intel Xeon), summing to 22 s.", "Its runs, timed or not, include those on the perfect crystal, and any on an element, but not those behind its hull of competing phases."]}}